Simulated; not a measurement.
{"formula": "Ca2Ni3Cu", "space_group": "R-3m", "property": "orbital make-up of the electronic states", "method": {"name": "r²SCAN, with Löwdin's projections of the states", "program": "our DFT code", "known_error": "In our tests on 61 crystals, our DFT code and VASP agreed within 0.05 eV on a centre and 1 point on a share nine times in ten, but another choice of orbitals often changes a share by 10 to 60% of itself, and typically moves a centre by 0.1 eV, or by 0.3 for an early metal's d and 0.7 for a metal's p."}, "notes": ["Our DFT code projects the states on free atoms' orbitals, made orthogonal by Löwdin's method, and our own script averages over energy, so counts and shares are approximate.", "A shell's centre is the mean energy of the middle 80% of its filled states, over all its element's atoms, and its marks are the means around their 10% and 90% points. Its count includes its share of the bonds, so a formally empty shell has one too.", "Energies are from the Fermi level, and states are counted down to −12 eV. A shell may have gaps between its marks, so its centre is a mean and needn't be a level. Weight in a distant band can pull a mark far out, and the centre too.", "Densities of states are of both spins, and are converged to about 5%, except beside narrow peaks and in dips. Those at the Fermi level are averaged over about 0.1 eV, so beside a steep edge they take in its tail.", "The rest of the states lies in shells that aren't named, such as most elements' outer s, or in no orbital, as between the atoms. Most metals' empty p shells aren't projected on, so their neighbours' counts and shares take in part of that weight.", "The empty d shell of Ca is projected on for the shares, and not for the counts.", "The d shell of Ca is wide enough to take in part of the neighbours' states, so its weight at the Fermi level can be too high."], "values": {"filled_shells": {"Ni 3d": {"electrons_per_atom": 9.0, "centre_eV": -1.51, "lower_mark_eV": -2.7, "upper_mark_eV": -0.6}, "Cu 3d": {"electrons_per_atom": 9.8, "centre_eV": -3.23, "lower_mark_eV": -3.7, "upper_mark_eV": -1.9}}, "states_at_the_fermi_level_per_eV_per_atom": 0.71, "mean_states_per_eV_per_atom_in_ranges_from_the_fermi_level": {"−1.5 to 0 eV": 1.75, "−0.3 to 0 eV": 0.79, "0 to 0.3 eV": 0.48, "0 to 1.5 eV": 0.5}, "shares_at_the_fermi_level_percent": {"Ni 3d": 58, "Ca 3d": 15, "Cu 3d": 3, "the rest": 25}, "states_at_the_fermi_level_per_eV_per_atom_of_its_element": {"Ca 3d": 0.31, "Ni 3d": 0.83, "Cu 3d": 0.11}}, "structure": {"cell": {"a": 5.086, "c": 12.388}, "sites": [["Ca", "6c", 0, 0, 0.376], ["Ni", "9d", 0.5, 0, 0.5], ["Cu", "3a", 0, 0, 0]], "relaxed_in": "r²SCAN", "starting_structure": "a calculated one from the Alexandria database"}, "ground_state": {"method": "r²SCAN", "program": "our DFT code", "energy_above_hull_meV_per_atom": 5, "magnetic_order": "none"}, "notes_on_the_results": {"notes": ["Within 1.5 eV of the Fermi level the density of states, per eV and atom and averaged over about 0.1 eV, is highest (3.16) at the lower end of that range. Within 1.5 eV of the Fermi level it is lowest (0.29) at +0.40 eV."]}, "run_times": {"this_property": ["Our DFT code, r²SCAN single point with density of states, 2 runs (6 atoms, 9×9×9 k-mesh, 16×16×16 k-mesh for the density of states): 12 to 14 s each on 16 vCPUs (AMD EPYC).", "Of these, the runs added for the analysis of the shells (methods run: r²SCAN) used 3.7 vCPU-minutes.", "Of these, the runs added for the analysis of the Fermi level (methods run: r²SCAN) used 3.2 vCPU-minutes.", "A calculation may also rest on runs that weren't added for it."]}}